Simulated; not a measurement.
{"formula": "SiC", "crystal": "4H-SiC", "space_group": "P6_3mc", "property": "how much a point defect lowers the lattice thermal conductivity", "of": {"defect": "Cl between the atoms", "charge": 1, "unpaired_electrons": 0, "masses_amu": {"Cl": 35.4}, "1e20_per_cm3_as_percent_of_the_atoms": 0.1}, "series": ["Defects between the atoms in 4H-SiC, at a charge of +1, as scatterers of heat", "Cl between the atoms in 4H-SiC, at each charge, as a scatterer of heat", "Cl between the atoms in different crystals, at a charge of +1, as a scatterer of heat"], "method": {"programs": "VASP 6.6.1 for the forces, phono3py 4.13 for three-phonon scattering and the Boltzmann equation, FourPhonon 1.3 for four-phonon scattering, and our own scripts for the sum over the three lowest branches, isotope scattering (by Tamura's formula), relaxations, force constants and T-matrix", "steps": ["The defect's spin and starting structure were taken from a separate search of ours in VASP, among several structures. By that search's energies in r²SCAN, set against HSE06's band edges, this is its stable charge for Fermi levels from 0.59 to 2.79 eV above the valence-band top, in a gap of 3.14 eV.", "It was relaxed in r²SCAN in supercells of 72 and 256 sites, and from r²SCAN's structure in HSE06 and in PBEsol in 72, each at that method's own lattice constants, in a uniform background charge. Since one k-point can distort a defect in the small supercell, r²SCAN relaxed it there with 3 symmetric ones, and the force that one alone then leaves was taken out of the other two methods' relaxations. Its distances and stretching constants are given for the large supercell in r²SCAN, and for the small one in the other two.", "In each of those, force constants were calculated for the guest and its first neighbours, and for any far-moved or spin-bearing atoms and their neighbours, by moves of ±0.02 Å, with symmetry used for equivalent atoms. In r²SCAN's small supercell that was done for the nearest 19 atoms, out to about the second neighbours, and every method takes the outer ones' part from there. HSE06 and PBEsol take the change from the small supercell to the large one from r²SCAN. Further out, to about 8 Å, the change in the force constants comes from the defect's strain and the pure crystal's third-order constants.", "Each phonon's rate of scattering is the T-matrix's, which holds to all orders for one defect in an endless crystal (after Mingo and others, 2010). It's averaged over the defect's orientations, multiplied by the concentration, and added to the phonon's other rates. A rate that is given for a frequency is a weighted mean over the phonons within about 12% of it, each scaled to it as the fourth power (or within about 20% and as the square, for the pure crystal's). So near a sharp resonance it can be far from the rate at that very frequency. Mass and bonds interfere, so their separate parts don't add up to the whole. A resonance here is a frequency at which one scattering channel's phase shift rises through an odd multiple of π/2, where that channel scatters as strongly as it can. It may be sharp or very broad, and is counted only if the shift goes on by at least 0.1π before it falls back. The shifts are found with the crystal's spectrum smoothed over about 0.2% of its highest frequency, so a resonance that needs a sharper feature of that spectrum, such as a flat band's edge, isn't counted. In 200 tests on coarser grids of frequencies and wavevectors, 96% gave the same result within 3%. In the others the lowest resonance moved by up to 60%, or was found on only one grid.", "The pure crystal was relaxed in each method, at 0 K and with no thermal expansion. HSE06's was relaxed in r²SCAN with the hybrid's change in the forces and stress added, as found in a supercell of 72 atoms.", "Its harmonic force constants come from moving each atom by ±0.02 Å, in r²SCAN in a supercell of 256 atoms. HSE06's and PBEsol's are those, plus the method's own difference from r²SCAN in 72 atoms. Each supercell has one k-point, away from Γ, and a cutoff of 420 eV. The dipoles' long-range part has VASP's Born charges in PBEsol, and the electronic permittivity in r²SCAN from our DFT code. It's multiplied by 1.02 in HSE06 and 0.92 in PBEsol, as fitted to their distant force constants.", "Its third- and fourth-order constants were fitted to the forces in small, randomly shaken supercells, in r²SCAN and in PBEsol. HSE06 has no fit of its own. It takes r²SCAN's, with the third order multiplied by 1.03, the ratio of the two methods' cubic forces in one shaken supercell.", "The conductivity is the lattice's alone, with three-phonon, four-phonon and natural isotope scattering, and is a mean over directions unless one is named. Relaxation times were summed over a mesh of 3,703 wavevectors, except in the three lowest branches, which our own script summed over 6,000 distinct ones that crowd towards Γ. There the three- and four-phonon rates are interpolated, with the three-phonon ones near Γ calculated on meshes two and four times as fine. For longer waves than were calculated, both are taken to fall as the square of the frequency. What the full solution of the Boltzmann equation adds to the relaxation times' result was taken from a mesh of 1,125 wavevectors, and the tunnelling between branches was added."], "known_error": "This method missed our pass mark against measurements at 300 K. For 11 impurities that give few free carriers, r²SCAN's added thermal resistivity is typically off by a factor of 1.6, either way, where the mark was 1.5. The worst three are off by 2.5 to 3, and the conductivity itself typically by 22%. Of 21 pairs of their samples that differ clearly, 15 are in the right order. A twelfth impurity gave no result. No interstitial is in that check. It's much worse for dopants that give free carriers. For five in Si, 3C-SiC and GaN, the measured added resistivity is typically four times r²SCAN's, and can be far more, probably because the carriers' own scattering is left out. So these values aren't those of a crystal with that many free carriers. The change in the force constants is cut off beyond the nearest atoms, in every method alike. Against r²SCAN's own forces for a frozen sound wave, on ten dopants, that put the bonds' part of the scattering off by about 10% in the middle of the acoustic band, and by a typical factor of 1.5 (2.7 at worst) at the lowest frequencies tested, either way. Against published calculations of 12 defects, r²SCAN's added resistivity is within 40% for nine. For three shallow dopants it's about two to four times smaller than theirs, which we haven't explained."}, "results": {"r²SCAN": {"mean_conductivity_at_300_K_without_free_carriers_W_per_m_K": {"pure": 412, "1e17 per cm³": 411, "1e18 per cm³": 400, "1e19 per cm³": 338, "1e20 per cm³": 197, "1e21 per cm³": 85.3}, "defects_per_cm3_that_lower_it_by": {"a tenth": 4.4e+18, "half": 8.7e+19}, "with_1e20_defects_per_cm3": {"fall_at_300_K_percent": 52, "added_thermal_resistivity_at_300_K_m_K_per_kW": 2.6, "conductivity_at_300_K_with_part_of_the_scattering_W_per_m_K": {"the change of the bonds alone, as if the guest had no mass": 281}, "other_conductivities_W_per_m_K": {"across c, at 300 K": {"pure": 438, "with_defects": 203}, "along c, at 300 K": {"pure": 360, "with_defects": 187}, "at 200 K": {"pure": 898, "with_defects": 351}, "at 400 K": {"pure": 260, "with_defects": 142}, "at 600 K": {"pure": 150, "with_defects": 95.3}, "with boundaries that limit free paths to 20 nm, at 300 K": {"pure": 32.1, "with_defects": 25.0}, "with boundaries that limit free paths to 100 nm, at 300 K": {"pure": 93.8, "with_defects": 53.3}, "with boundaries that limit free paths to 1000 nm, at 300 K": {"pure": 233, "with_defects": 97.0}}, "below_which_half_of_the_heat_is_carried_by_relaxation_times_at_300_K": {"frequency_THz": {"pure": 5.1}, "free_path_nm": {"pure": 700}}, "mean_scattering_rates_of_phonons_at_300_K_per_ns": {"2 THz": {"by_the_defects": 0.2, "by_their_bonds_alone": 0.059, "in_the_pure_crystal": 1.9}, "3 THz": {"by_the_defects": 1.4, "by_their_bonds_alone": 0.34, "in_the_pure_crystal": 6.6}, "4 THz": {"by_the_defects": 13, "by_their_bonds_alone": 1.3, "in_the_pure_crystal": 6.6}, "6 THz": {"by_the_defects": 95, "by_their_bonds_alone": 11, "in_the_pure_crystal": 22}, "8 THz": {"by_the_defects": 110, "by_their_bonds_alone": 96, "in_the_pure_crystal": 30}, "12 THz": {"by_the_defects": 92, "by_their_bonds_alone": 96, "in_the_pure_crystal": 100}}}, "lowest_resonance": {"frequency_THz": 4.8}, "the_guest's_neighbours": [{"to": "1 C", "distance_Å": 1.67, "stretching_constant_eV_per_Å2": 23.7}, {"to": "1 Si", "distance_Å": 2.02, "stretching_constant_eV_per_Å2": 16.0}, {"to": "1 C", "distance_Å": 2.24, "stretching_constant_eV_per_Å2": 7.2}, {"to": "2 Si", "distance_Å": 2.43, "stretching_constant_eV_per_Å2": 4.6}], "principal_stiffnesses_against_moving_that_atom_alone_eV_per_Å2": {"Cl": [5.7, 18.6, 50.7]}}, "HSE06": {"mean_conductivity_at_300_K_without_free_carriers_W_per_m_K": {"pure": 454, "1e17 per cm³": 452, "1e18 per cm³": 438, "1e19 per cm³": 364, "1e20 per cm³": 208, "1e21 per cm³": 88.9}, "defects_per_cm3_that_lower_it_by": {"a tenth": 3.7e+18, "half": 7.5e+19}, "with_1e20_defects_per_cm3": {"fall_at_300_K_percent": 54, "added_thermal_resistivity_at_300_K_m_K_per_kW": 2.6, "conductivity_at_300_K_with_part_of_the_scattering_W_per_m_K": {"the change of the bonds alone, as if the guest had no mass": 306}, "other_conductivities_W_per_m_K": {"across c, at 300 K": {"pure": 482, "with_defects": 213}, "along c, at 300 K": {"pure": 396, "with_defects": 197}, "at 200 K": {"pure": 973, "with_defects": 363}, "at 400 K": {"pure": 287, "with_defects": 150}, "at 600 K": {"pure": 165, "with_defects": 101}, "with boundaries that limit free paths to 20 nm, at 300 K": {"pure": 33.0, "with_defects": 25.7}, "with boundaries that limit free paths to 100 nm, at 300 K": {"pure": 98.2, "with_defects": 55.3}, "with boundaries that limit free paths to 1000 nm, at 300 K": {"pure": 251, "with_defects": 100}}, "below_which_half_of_the_heat_is_carried_by_relaxation_times_at_300_K": {"frequency_THz": {"pure": 5.1}, "free_path_nm": {"pure": 820}}, "mean_scattering_rates_of_phonons_at_300_K_per_ns": {"2 THz": {"by_the_defects": 0.2, "by_their_bonds_alone": 0.053, "in_the_pure_crystal": 1.8}, "3 THz": {"by_the_defects": 1.5, "by_their_bonds_alone": 0.31, "in_the_pure_crystal": 6.0}, "4 THz": {"by_the_defects": 16, "by_their_bonds_alone": 1.2, "in_the_pure_crystal": 5.9}, "6 THz": {"by_the_defects": 92, "by_their_bonds_alone": 11, "in_the_pure_crystal": 20}, "8 THz": {"by_the_defects": 110, "by_their_bonds_alone": 98, "in_the_pure_crystal": 30}, "12 THz": {"by_the_defects": 92, "by_their_bonds_alone": 96, "in_the_pure_crystal": 91}}}, "lowest_resonance": {"frequency_THz": 4.8}, "the_guest's_neighbours": [{"to": "1 C", "distance_Å": 1.66, "stretching_constant_eV_per_Å2": 26.0}, {"to": "1 Si", "distance_Å": 2.02, "stretching_constant_eV_per_Å2": 16.5}, {"to": "1 C", "distance_Å": 2.22, "stretching_constant_eV_per_Å2": 7.5}, {"to": "2 Si", "distance_Å": 2.41, "stretching_constant_eV_per_Å2": 5.0}], "principal_stiffnesses_against_moving_that_atom_alone_eV_per_Å2": {"Cl": [5.8, 19.5, 53.4]}}, "PBEsol": {"mean_conductivity_at_300_K_without_free_carriers_W_per_m_K": {"pure": 415, "1e17 per cm³": 413, "1e18 per cm³": 400, "1e19 per cm³": 332, "1e20 per cm³": 189, "1e21 per cm³": 81.9}, "defects_per_cm3_that_lower_it_by": {"a tenth": 3.6e+18, "half": 7.5e+19}, "with_1e20_defects_per_cm3": {"fall_at_300_K_percent": 54, "added_thermal_resistivity_at_300_K_m_K_per_kW": 2.9, "conductivity_at_300_K_with_part_of_the_scattering_W_per_m_K": {"the change of the bonds alone, as if the guest had no mass": 283}, "other_conductivities_W_per_m_K": {"across c, at 300 K": {"pure": 440, "with_defects": 194}, "along c, at 300 K": {"pure": 363, "with_defects": 181}, "at 200 K": {"pure": 888, "with_defects": 330}, "at 400 K": {"pure": 262, "with_defects": 137}, "at 600 K": {"pure": 151, "with_defects": 92.5}, "with boundaries that limit free paths to 20 nm, at 300 K": {"pure": 31.6, "with_defects": 24.6}, "with boundaries that limit free paths to 100 nm, at 300 K": {"pure": 92.0, "with_defects": 52.1}, "with boundaries that limit free paths to 1000 nm, at 300 K": {"pure": 230, "with_defects": 94.1}}, "below_which_half_of_the_heat_is_carried_by_relaxation_times_at_300_K": {"frequency_THz": {"pure": 4.9}, "free_path_nm": {"pure": 850}}, "mean_scattering_rates_of_phonons_at_300_K_per_ns": {"2 THz": {"by_the_defects": 0.23, "by_their_bonds_alone": 0.059, "in_the_pure_crystal": 2.2}, "3 THz": {"by_the_defects": 1.8, "by_their_bonds_alone": 0.36, "in_the_pure_crystal": 6.0}, "4 THz": {"by_the_defects": 32, "by_their_bonds_alone": 1.4, "in_the_pure_crystal": 5.8}, "6 THz": {"by_the_defects": 100, "by_their_bonds_alone": 15, "in_the_pure_crystal": 23}, "8 THz": {"by_the_defects": 110, "by_their_bonds_alone": 97, "in_the_pure_crystal": 35}, "12 THz": {"by_the_defects": 84, "by_their_bonds_alone": 95, "in_the_pure_crystal": 100}}}, "lowest_resonance": {"frequency_THz": 4.6}, "the_guest's_neighbours": [{"to": "1 C", "distance_Å": 1.68, "stretching_constant_eV_per_Å2": 21.9}, {"to": "1 Si", "distance_Å": 2.03, "stretching_constant_eV_per_Å2": 15.5}, {"to": "1 C", "distance_Å": 2.22, "stretching_constant_eV_per_Å2": 6.8}, {"to": "2 Si", "distance_Å": 2.42, "stretching_constant_eV_per_Å2": 4.8}], "principal_stiffnesses_against_moving_that_atom_alone_eV_per_Å2": {"Cl": [5.4, 17.7, 47.6]}}}, "agreement": "At 300 K, 1e20 of these defects per cm³ lower the mean conductivity by 52% in r²SCAN, 54% in HSE06 and 54% in PBEsol. So the methods agree closely on the added resistivity, whose largest value is 1.10 times the smallest. The lowest resonance is at 4.8 THz in r²SCAN, 4.8 THz in HSE06 and 4.6 THz in PBEsol.", "structure": {"host": {"cell_in_Å": {"r²SCAN": {"a": 3.076, "c": 10.071}, "HSE06": {"a": 3.069, "c": 10.048}, "PBEsol": {"a": 3.079, "c": 10.08}}, "sites_in_r²SCAN": [["Si", "2a", 0.0, 0.0, 0.0], ["Si", "2b", 0.3333, 0.6667, 0.25], ["C", "2a", 0.0, 0.0, 0.1874], ["C", "2b", 0.3333, 0.6667, 0.4381]], "starting_structure": "a calculated one from the Alexandria database"}, "the_guest's_place_in_r²SCAN_as_fractions_of_the_cell": [0.888, 0.112, 0.094], "nearby_atoms_in_r²SCAN_in_Å_from_the_guest_with_x_along_a_and_y_in_the_plane_of_a_and_b": [["Cl", 0.0, 0.0, 0.0], ["C", 0.56, -0.32, 1.54], ["Si", 0.55, -0.32, -1.92], ["C", -1.14, 0.65, -1.82], ["Si", -1.08, -1.24, 1.79], ["Si", 0.53, 1.57, 1.79], ["C", -2.55, -0.3, 0.97], ["C", -1.02, 2.36, 0.97], ["Si", -2.57, -0.3, -0.97], ["Si", -1.03, 2.38, -0.97], ["C", 2.13, 0.61, -1.73], ["C", 0.53, -2.16, -1.73], ["Si", 2.14, -1.23, 1.7], ["C", 2.04, 2.34, 0.95], ["C", -1.0, -2.93, 0.95], ["Si", 2.04, 2.35, -0.96], ["Si", -1.02, -2.94, -0.96], ["Si", -2.56, 1.48, 1.6]]}, "notes": {"on all the methods": ["These values are for this defect alone, spread at random, with no clusters or precipitates. The higher concentrations may be far more than the crystal can dissolve.", "A charged defect comes with free carriers or with other defects that balance its charge, and their own scattering is left out, as is any heat that carriers conduct. For a shallow dopant, the free carriers can scatter more than the dopant does.", "The charge's pull on the ions is included only within the supercell. In 16 tests in r²SCAN, carrying it on to 11 Å by Coulomb's law typically raised the added resistivity by about 10% (from −4 to +21%), so it's probably a little low here, unless other charges screen that pull. The rates at the lowest frequencies typically rose by half, and at most nearly threefold, while some others fell. In 56 more tests it moved the lowest resonance by over 10% in about a tenth, and at most by a factor of two.", "Spin–orbit coupling is left out.", "In r²SCAN, the added resistivity at 1e20 per cm³ changes by 2.5% without the finest mesh of wavevectors, by relaxation times, and by 0.77% if the second neighbours' own force constants come from the strain alone.", "The pure crystal's own force constants and scattering rates were calculated once beforehand, in 392 core-hours, which the runs below leave out.", "VASP prints its BRMIX warning once in a charged cell's first, rough run, since that starts from neutral atoms' density. That one is harmless."]}, "run_times": ["r²SCAN relaxation in VASP, 3 runs (73 to 257 atoms): 420 to 2,146 s each on 32 vCPUs (AMD EPYC, Intel Xeon).", "r²SCAN relaxation in VASP (73 atoms): 56 s on 16 vCPUs (AMD EPYC).", "r²SCAN force constants in VASP, 2 runs (73 atoms): 165 to 1,805 s each on 16 vCPUs (AMD EPYC, Intel Xeon).", "the change in the force constants, and the supercell's stability, 8 runs: 1 to 3 s each on 4 vCPUs (AMD EPYC, Intel Xeon).", "r²SCAN force constants in VASP, 8 runs (257 atoms): 1,548 to 2,628 s each on 32 vCPUs (AMD EPYC, Intel Xeon).", "the T-matrix, and the Boltzmann equation in phono3py, 3 runs: 256 to 313 s each on 16 vCPUs (AMD EPYC, Intel Xeon).", "the scattering's phase shifts, for any resonances, 3 runs: 71 to 91 s each on 16 vCPUs (AMD EPYC, Intel Xeon).", "HSE06 relaxation in VASP (73 atoms): 245 s on 16 vCPUs (AMD EPYC).", "HSE06 force constants in VASP, 2 runs (73 atoms): 1,438 to 1,940 s each on 16 vCPUs (AMD EPYC, Intel Xeon).", "PBEsol relaxation in VASP (73 atoms): 107 s on 16 vCPUs (AMD EPYC).", "PBEsol force constants in VASP (73 atoms): 672 s on 16 vCPUs (AMD EPYC)."]}